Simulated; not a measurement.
{"formula": "Fe3Al2Si4", "space_group": "Cmcm", "property": "surface energy and work function", "of": {"face": "(0 1 0)", "termination": "Si, with 2 Al at 0.14 Å beneath it as cut"}, "method": {"name": "r²SCAN on a slab", "program": "dft", "known_error": "In our r²SCAN tests, work functions were 0.2 eV too low on average and up to 0.7 (37 faces of 16 crystals), and five elements' mean surface energies within 21% of measurement; compounds' are untested."}, "notes": ["The slab has no spin, so any moment that Fe would take up at the face is left out.", "The surface stress is rough: in our test on one face of a metal, it went from 0.8 to 1.9 N/m with the mesh and the thickness.", "The cut breaks 22.1 Al–Si (2.61 Å), 11.1 Fe–Al (2.52 Å), 5.5 Al–Al (2.60 Å) and 5.5 Fe–Si (2.34 Å) bonds per nm², for the two new faces together.", "The slab is bare and stoichiometric. A learned potential (PET-OMat) chose its cut and starting positions, from which r²SCAN relaxed it. A reconstruction may have been missed, and no other thickness was tried.", "The remaining notes are on the crystal's structure and ground state.", "r²SCAN puts the magnetic metals Cr, Fe and Co too low in energy beside many of their compounds, so one that has been made can seem unstable, most of all where that element is among its competing phases."], "structure": {"cell": {"a": 3.626, "b": 12.121, "c": 9.977}, "sites": [["Fe", "4c", 0, 0.1471, 0.25], ["Fe", "8f", 0, 0.35, 0.1258], ["Al", "8f", 0, 0.4425, 0.6097], ["Si", "4c", 0, 0.7585, 0.25], ["Si", "4c", 0, 0.9539, 0.25], ["Si", "8f", 0, 0.1809, 0.0134]], "relaxed_in": "r²SCAN", "starting_structure": "a measured one from the Crystallography Open Database", "slab": {"atoms": 36, "thickness_A": 12.1, "surface_cell": {"a": 3.63, "b": 9.98, "gamma": 90.0}}}, "values": {"surface_energy_J_per_m2": 1.95, "work_function_eV": 3.9, "tensile_surface_stress_averaged_over_directions_N_per_m": 2.0, "outer_atoms_move_out_from_slab_middle_A": {"Si": -0.05}}, "ground_state": {"method": "r²SCAN", "program": "dft", "energy_above_hull_meV_per_atom": 26, "magnetic_order": "none"}, "run_times": {"this_property": ["The learned potential PET-OMat, first guess at the structure, which DFT may not use (18 atoms): 10 s on 4 vCPUs (Intel Xeon).", "The learned potential PET-OMat, screening and relaxations of candidate slabs, 4 runs (at most 112 atoms): from 53 s (1 face) to 3.6 min (16 faces) on 16 vCPUs (AMD EPYC), summing to 7.7 min.", "r²SCAN relaxation in a fixed cell, 5 runs (cell with vacuum): from 71 s (36 atoms, 40 k-points, 4 steps) to 24 min (72 atoms, 30 k-points, 6 steps) on 16 vCPUs, summing to 67 min.", "r²SCAN single point, 10 runs: from 18 s (18 atoms, 990 k-points) to 8.4 min (72 atoms, 72 k-points, cell with vacuum) on 16 vCPUs, summing to 25 min.", "Together these used 27 vCPU-hours.", "These runs were for 5 cuts of its faces together."]}}